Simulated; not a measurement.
{"formula": "RhTi3S6", "space_group": "R-3", "property": "plasma frequency and Fermi velocity", "method": {"name": "r²SCAN", "program": "The DFT code and BoltzTraP2 26.3.1", "known_error": "In our tests on 28 metals, its plasma frequencies missed the measured ones by 13% in the median and were mostly too high, most of all in the magnets Fe and FeSn, at 1.7 and 2.6 times the measured."}, "notes": ["BoltzTraP2 interpolated the bands from 604 irreducible k-points. The sums over the Fermi surface are at 300 K, without spin–orbit coupling. The plasma frequency is Drude's, unscreened. All electrons are taken to have one mean free path λ, which isn't calculated. Correlations that make electrons heavier are left out."], "values": {"plasma_frequency_eV": 2.56, "rms_fermi_velocity_1e5_m_per_s": 2.84, "resistivity_times_mean_free_path_1e-16_ohm_m2": 22.5, "lowest_plasma_frequency_eV": 2.44, "highest_plasma_frequency_eV": 2.62, "resistivity_times_mean_free_path_along_best_axis_1e-16_ohm_m2": 21.5, "resistivity_times_mean_free_path_along_worst_axis_1e-16_ohm_m2": 24.9}, "structure": {"cell": {"a": 5.896, "c": 17.199}, "sites": [["Rh", "3a", 0, 0, 0], ["Ti", "3b", 0, 0, 0.5], ["Ti", "6c", 0, 0, 0.171], ["S", "18f", -0.0012, 0.3364, 0.2504]], "relaxed_in": "r²SCAN", "starting_structure": "a calculated one from the Alexandria database"}, "ground_state": {"method": "r²SCAN", "program": "dft", "energy_above_hull_meV_per_atom": 0, "magnetic_order": "none"}, "notes_on_the_results": {"notes": ["The plasma frequency is 2.62 eV in the ab plane and 2.44 along c, with a root mean square of 2.56. On their own k-mesh, these sums have 0.54 states per eV and atom at the Fermi level.", "The resistivity times λ is 21.5 × 10⁻¹⁶ Ω m² in the ab plane and 24.9 along c, with a harmonic mean of 22.5."]}, "run_times": {"this_property": ["r²SCAN single point with band energies, 5 runs (10 atoms, 320 k-points): from 11 s (bands at 78 k-points) to 21 s (bands at 604 k-points) on 16 vCPUs (AMD EPYC), summing to 71 s.", "BoltzTraP2, band interpolation and Boltzmann transport, 3 runs (10 atoms, 3 bands): from 3 s (226 irreducible k-points) to 4 s (604 irreducible k-points) on 4 vCPUs (Intel Xeon), summing to 11 s.", "Together these used 20 vCPU-minutes."]}}